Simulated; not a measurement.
{"material": "amorphous Si₆₂Ba₁₅Al₁₄Ca₉ oxynitride with 15% N", "family": "silicate glasses and oxynitrides", "design": {"base": "Si", "second": "Al", "second_percent": 14, "third": "Ba", "third_percent": 15, "fourth": "Ca", "fourth_percent": 9, "nitrogen": 15}, "nominal_atomic_percent": {"Al": 5.44, "Ba": 5.83, "Ca": 3.5, "N": 9.17, "O": 51.95, "Si": 24.1}, "method": "One cell of this glass, which learned potentials quenched from the melt and DFT then relaxed. One cell's values scatter about the glass's. Springs kept the hot anions from pairing. So fast a quench leaves more disorder than a real glass has, and the composition may really crystallise or unmix. VASP then calculated the cells in r²SCAN+rVV10 at one k-point, without spin. A cell counts as relaxed if no force is over 0.15 eV/Å. A learned potential proposes how the ions follow a strain or a field, and directions in which it slides are pinned. That can leave one cell's modulus a fifth too high. The moduli are Voigt's averages, an upper bound. Neighbours are counted within 1.32 times the cation's usual distance to its three nearest anions, and their means are over the cations. The mean bond length averages each kind of bond's median. The formation energy is from the elements' crystals and molecules, whose runs had their own cutoff and k-meshes, with no correction. The electrons' responses are plain r²SCAN's. The spectrum is of independent electrons on a finer mesh, with the empty bands raised by HSE06's shift. Tauc's line is fitted where α is 30,000 to 200,000 per cm, and no gap is given where it ends well below the cells' lowest transitions. The index is at 633 nm, from ε∞ in a finite field, with that spectrum's dispersion.", "check_against_measurements": {"summary": "Against measurements on dense films and bulk glasses of oxides and oxynitrides, this method's mean error, and its root-mean-square error in a change, were: density 1% low and 5% (45 cases); Young's modulus 18% low and 21% (29 cases); index 1% high and 3% (34 cases); dielectric constant κ 3% low and 37% (76 cases); Tauc gap 13% low and 23% (31 cases, and 1 with no value). Over amorphous materials of all sorts, they were 1% high and 2% for 50 bond lengths, and 1% high and 13% for 53 coordination numbers. No formation energy or thermal conductivity was compared.", "properties": {"density": {"bar": "met", "least_change_taken_as_resolved": "12%"}, "Young's modulus": {"bar": "missed, with an error in a change of 21% (23% among films), against a bar of 11% and 64% for predicting no change", "least_change_taken_as_resolved": "26%"}, "refractive index": {"bar": "missed, with an error in a change of 4.1% among films, against a bar of 3.5% and 19% for predicting no change", "least_change_taken_as_resolved": "7%"}, "dielectric constant κ": {"bar": "missed, with an error in a change of 37% (45% among films), against a bar of 15% and 90% for predicting no change", "least_change_taken_as_resolved": "57%"}, "Tauc gap": {"bar": "missed, with an error in a change of 23%, against a bar of 9% and 39% for predicting no change", "least_change_taken_as_resolved": "26%"}, "mean bond length": {"bar": "missed, with an error in a change of 2.7% among films, against a bar of 2% and 22% for predicting no change", "least_change_taken_as_resolved": "4%"}, "mean coordination number": {"bar": "missed, with an error in a change of 13% (15% among films), against a bar of 10% and 69% for predicting no change", "least_change_taken_as_resolved": "17%"}}}, "atoms_in_the_cell": {"Al": 5, "Ba": 6, "Ca": 4, "N": 9, "O": 52, "Si": 24}, "density_g_per_cm3": 3.232, "youngs_modulus_gpa": 73.95, "mean_coordination": 4.872, "mean_bond_length_angstrom": 2.085, "formation_energy_ev_per_atom": -2.822, "bulk_modulus_gpa": 59.869, "shear_modulus_gpa": 28.571, "failures": [], "structure_from_the_learned_potential": {"cubic_cell_side_angstrom": 11.246, "positions_angstrom": {"Al": [[9.655, 5.619, 3.689], [0.046, 6.756, 0.461], [4.24, 5.196, 2.789], [8.381, 9.366, 7.919], [4.565, 1.5, 6.629]], "Ba": [[5.976, 8.402, 5.098], [9.846, 0.572, 10.51], [10.322, 10.364, 5.266], [1.099, 6.445, 8.082], [8.297, 5.54, 8.98], [2.153, 10.32, 1.894]], "Ca": [[2.462, 4.533, 0.3], [0.269, 2.247, 2.82], [2.279, 11.177, 8.491], [6.345, 4.676, 5.272]], "N": [[8.82, 10.442, 3.191], [1.629, 2.563, 4.846], [6.142, 9.578, 2.674], [3.757, 4.829, 9.093], [8.469, 8.451, 6.357], [0.454, 2.653, 0.273], [4.794, 1.961, 8.446], [4.324, 5.849, 0.942], [0.008, 9.206, 2.796]], "O": [[9.83, 2.276, 6.991], [0.449, 1.226, 8.464], [1.983, 5.124, 5.591], [4.003, 8.455, 1.466], [8.438, 5.806, 5.122], [6.038, 5.405, 7.436], [6.978, 4.974, 0.458], [5.847, 6.329, 9.877], [5.125, 6.01, 4.018], [10.328, 3.42, 9.251], [9.545, 9.236, 9.257], [6.598, 0.779, 3.545], [4.677, 3.495, 2.644], [3.174, 3.105, 7.058], [1.839, 6.764, 0.952], [7.525, 2.159, 8.179], [1.368, 7.026, 3.908], [10.062, 6.362, 7.161], [0.29, 8.295, 10.811], [10.619, 6.608, 2.167], [3.559, 1.127, 3.509], [5.544, 2.482, 5.441], [8.546, 4.785, 2.685], [7.414, 2.754, 1.713], [0.302, 5.239, 10.743], [2.614, 2.664, 9.881], [6.541, 0.066, 9.336], [1.884, 0.272, 10.775], [5.061, 1.326, 1.285], [8.767, 11.111, 7.551], [4.397, 9.799, 8.916], [3.099, 0.609, 6.155], [5.759, 0.141, 6.122], [5.715, 9.631, 11.126], [2.688, 2.209, 1.297], [7.428, 0.286, 1.104], [6.879, 8.886, 8.718], [9.306, 3.941, 0.26], [9.474, 6.989, 10.871], [6.617, 2.244, 10.602], [6.445, 7.451, 0.962], [2.114, 8.899, 8.199], [10.186, 7.28, 4.521], [10.808, 0.337, 1.668], [11.192, 4.698, 3.872], [2.471, 4.883, 2.911], [3.339, 7.744, 10.307], [0.749, 3.715, 7.315], [4.227, 7.272, 7.944], [8.006, 1.476, 5.569], [1.283, 0.069, 4.165], [9.491, 9.574, 0.607]], "Si": [[9.932, 8.526, 10.65], [4.951, 5.872, 8.529], [11.047, 2.592, 8.003], [5.655, 8.838, 1.307], [4.038, 2.091, 2.287], [1.88, 3.561, 6.114], [2.38, 1.071, 4.745], [6.592, 1.645, 0.88], [5.867, 6.123, 0.259], [8.488, 1.385, 7.109], [0.004, 7.669, 3.273], [1.439, 5.384, 4.038], [6.286, 1.637, 9.13], [8.074, 4.164, 1.319], [5.92, 9.844, 9.555], [6.475, 1.166, 5.083], [7.294, 10.797, 2.646], [3.649, 3.232, 8.69], [9.22, 7.029, 5.959], [3.491, 8.43, 8.836], [10.06, 10.182, 2.093], [1.859, 1.819, 11.099], [3.327, 7.232, 0.611], [10.77, 3.804, 10.802]]}}, "structure_relaxed_by_dft": {"cubic_cell_side_angstrom": 11.223, "positions_angstrom": {"Al": [[9.626, 5.61, 3.692], [0.042, 6.741, 0.456], [4.228, 5.184, 2.779], [8.365, 9.354, 7.9], [4.535, 1.518, 6.62]], "Ba": [[5.931, 8.355, 5.098], [9.764, 0.576, 10.48], [10.319, 10.324, 5.257], [1.114, 6.414, 8.133], [8.28, 5.52, 8.95], [2.151, 10.291, 1.861]], "Ca": [[2.454, 4.512, 0.291], [0.306, 2.21, 2.807], [2.272, 11.153, 8.48], [6.339, 4.663, 5.254]], "N": [[8.808, 10.427, 3.195], [1.638, 2.563, 4.834], [6.126, 9.563, 2.68], [3.736, 4.825, 9.083], [8.447, 8.442, 6.339], [0.456, 2.644, 0.276], [4.793, 1.96, 8.441], [4.315, 5.826, 0.93], [0.014, 9.185, 2.772]], "O": [[9.822, 2.279, 6.953], [0.444, 1.221, 8.458], [1.996, 5.123, 5.588], [3.996, 8.423, 1.476], [8.428, 5.786, 5.137], [6.021, 5.377, 7.415], [6.968, 4.956, 0.427], [5.831, 6.324, 9.847], [5.114, 6.002, 4.007], [10.293, 3.407, 9.236], [9.536, 9.245, 9.233], [6.57, 0.785, 3.53], [4.661, 3.486, 2.632], [3.18, 3.088, 7.045], [1.831, 6.745, 0.949], [7.522, 2.164, 8.162], [1.368, 7.018, 3.904], [10.066, 6.368, 7.159], [0.304, 8.292, 10.795], [10.601, 6.578, 2.158], [3.571, 1.111, 3.516], [5.507, 2.492, 5.418], [8.488, 4.823, 2.685], [7.394, 2.756, 1.726], [0.31, 5.224, 10.713], [2.607, 2.651, 9.864], [6.552, 0.067, 9.335], [1.895, 0.252, 10.747], [5.05, 1.322, 1.266], [8.746, 11.094, 7.513], [4.394, 9.79, 8.896], [3.078, 0.596, 6.151], [5.743, 0.16, 6.126], [5.691, 9.609, 11.112], [2.668, 2.172, 1.312], [7.426, 0.283, 1.1], [6.876, 8.86, 8.713], [9.297, 3.935, 0.283], [9.473, 6.975, 10.838], [6.621, 2.256, 10.584], [6.439, 7.429, 0.967], [2.105, 8.886, 8.167], [10.156, 7.274, 4.505], [10.788, 0.339, 1.648], [11.163, 4.694, 3.888], [2.462, 4.87, 2.901], [3.328, 7.735, 10.28], [0.76, 3.71, 7.312], [4.219, 7.261, 7.918], [7.973, 1.504, 5.544], [1.275, 0.075, 4.132], [9.463, 9.556, 0.605]], "Si": [[9.921, 8.522, 10.623], [4.935, 5.861, 8.506], [11.024, 2.59, 7.987], [5.644, 8.814, 1.317], [4.031, 2.073, 2.285], [1.887, 3.557, 6.105], [2.375, 1.066, 4.733], [6.586, 1.644, 0.883], [5.857, 6.109, 0.248], [8.473, 1.392, 7.077], [0.002, 7.652, 3.257], [1.437, 5.374, 4.037], [6.284, 1.636, 9.117], [8.053, 4.166, 1.322], [5.917, 9.825, 9.544], [6.442, 1.176, 5.066], [7.281, 10.775, 2.648], [3.645, 3.225, 8.68], [9.209, 7.022, 5.955], [3.485, 8.423, 8.809], [10.038, 10.165, 2.088], [1.849, 1.8, 11.077], [3.319, 7.211, 0.605], [10.748, 3.792, 10.784]]}}, "run_times": ["melt and quench on the learned potential PET-MAD-S 1.6 (with VASP's single points, to correct its pressure), 6 runs (98 to 103 atoms): 5,642 to 15,181 s each on 4 vCPUs (AMD EPYC).", "r²SCAN+rVV10 relaxation in VASP, 6 runs (98 to 103 atoms): 361 to 801 s each on 16 vCPUs (AMD EPYC, Intel Xeon).", "r²SCAN response to a field in VASP, 4 runs (98 to 103 atoms): 1,227 to 2,889 s each on 16 vCPUs (AMD EPYC, Intel Xeon).", "r²SCAN+rVV10 force constants in VASP, 4 runs (98 to 103 atoms): 441 to 622 s each on 16 vCPUs (AMD EPYC, Intel Xeon).", "r²SCAN+rVV10 elastic constants in VASP, 6 runs (98 to 103 atoms): 432 to 866 s each on 16 vCPUs (AMD EPYC, Intel Xeon).", "HSE06 levels in VASP, 4 runs (98 to 103 atoms): 176 to 404 s each on 16 vCPUs (AMD EPYC, Intel Xeon).", "r²SCAN optical spectrum in VASP, 4 runs (98 to 103 atoms): 398 to 650 s each on 16 vCPUs (AMD EPYC, Intel Xeon)."]}